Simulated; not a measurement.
{"formula": "BaV2TeO8", "space_group": "P2_1/c", "property": "electric field gradients and quadrupole couplings", "method": {"name": "r²SCAN", "program": "dft", "known_error": "In our tests on 74 crystals, 83 quadrupole couplings of various elements lay typically 10% from the measured ones, and within 25% four times in five, though small ones can be far off."}, "notes": ["The gradients are for atoms at rest. Vzz is the tensor's principal value of largest size. A coupling is the size of eQVzz/h, for the isotope's tabulated quadrupole moment Q (Stone, IAEA, INDC(NDS)-0833, 2021). A site's number counts its element's sites in the structure's order.", "Spin–orbit coupling is left out, which can move the gradients at and beside Te. In our tests it moved some heavy elements' by next to nothing, and Bi's in Bi₂Se₃ by over half.", "The remaining notes are on the crystal's structure and ground state.", "In our tests on thirteen oxides of pentavalent V, the gap in r²SCAN was from 13% narrower than the measured one to 30% wider, and more often wider."], "caution": "Some of these results are doubtful; see the notes after them.", "structure": {"cell": {"a": 9.675, "b": 5.625, "c": 14.302, "beta": 111.8}, "sites": [["Ba", "4e", 0.2533, 0.1867, 0.161], ["V", "4e", 0.0185, 0.1508, 0.3649], ["V", "4e", 0.494, 0.1595, 0.4124], ["Te", "4e", 0.2161, 0.6666, 0.4079], ["O", "4e", 0.0674, 0.1277, 0.2662], ["O", "4e", 0.0749, 0.6202, 0.937], ["O", "4e", 0.1043, 0.0994, 0.941], ["O", "4e", 0.1638, 0.6712, 0.1733], ["O", "4e", 0.3457, 0.6126, 0.5439], ["O", "4e", 0.3626, 0.1372, 0.8595], ["O", "4e", 0.3737, 0.543, 0.9543], ["O", "4e", 0.487, -0.0103, 0.6807]], "relaxed_in": "r²SCAN", "starting_structure": "a measured one from the Crystallography Open Database"}, "values": {"sites": {"Ba": {"Vzz_1e21_V_per_m2": -9.83, "asymmetry": 0.56, "isotope": "137Ba", "quadrupole_coupling_size_MHz": 56.1, "highest_NQR_line_MHz": 29.5}, "V1": {"Vzz_1e21_V_per_m2": 2.85, "asymmetry": 0.91, "Vzz_axis": "towards a neighbouring O", "isotope": "51V", "quadrupole_coupling_size_MHz": 3.59, "highest_NQR_line_MHz": 0.701}, "V2": {"Vzz_1e21_V_per_m2": -4.06, "asymmetry": 0.5, "Vzz_axis": "at 86° to its shortest bond (to O)", "isotope": "51V", "quadrupole_coupling_size_MHz": 5.1, "highest_NQR_line_MHz": 1.06}, "Te": {"Vzz_1e21_V_per_m2": -45.3, "asymmetry": 0.1}, "O1": {"Vzz_1e21_V_per_m2": -2.48, "asymmetry": 0.61, "isotope": "17O", "quadrupole_coupling_size_MHz": 1.53, "highest_NQR_line_MHz": 0.433}, "O2": {"Vzz_1e21_V_per_m2": 7.7, "asymmetry": 0.34, "isotope": "17O", "quadrupole_coupling_size_MHz": 4.76, "highest_NQR_line_MHz": 1.4}, "O3": {"Vzz_1e21_V_per_m2": 7.32, "asymmetry": 0.48, "isotope": "17O", "quadrupole_coupling_size_MHz": 4.53, "highest_NQR_line_MHz": 1.3}, "O4": {"Vzz_1e21_V_per_m2": -2.69, "asymmetry": 0.46, "isotope": "17O", "quadrupole_coupling_size_MHz": 1.67, "highest_NQR_line_MHz": 0.481}, "O5": {"Vzz_1e21_V_per_m2": 9.85, "asymmetry": 0.41, "isotope": "17O", "quadrupole_coupling_size_MHz": 6.1, "highest_NQR_line_MHz": 1.78}, "O6": {"Vzz_1e21_V_per_m2": -2.33, "asymmetry": 0.13, "isotope": "17O", "quadrupole_coupling_size_MHz": 1.44, "highest_NQR_line_MHz": 0.431}, "O7": {"Vzz_1e21_V_per_m2": 5.23, "asymmetry": 0.73, "isotope": "17O", "quadrupole_coupling_size_MHz": 3.24, "highest_NQR_line_MHz": 0.895}, "O8": {"Vzz_1e21_V_per_m2": -1.88, "asymmetry": 0.49, "isotope": "17O", "quadrupole_coupling_size_MHz": 1.17, "highest_NQR_line_MHz": 0.335}}}, "ground_state": {"method": "r²SCAN", "program": "dft", "energy_above_hull_meV_per_atom": 3, "magnetic_order": "none"}, "notes_on_the_results": {"notes": ["By Löwdin's projections, V1's d orbitals hold 3.28 electrons, and dxy + dx²−y² − (dxz + dyz)/2 − dz² is +0.13, with z along the axis of Vzz; V2's d orbitals hold 3.25 electrons, and dxy + dx²−y² − (dxz + dyz)/2 − dz² is −0.03, with z along the axis of Vzz. These counts move charge from anions to cations, so they compare only between sites with like neighbours, and to about 0.03 electron. A positive imbalance makes Vzz more positive, but uneven p orbitals, which aren't counted, often outweigh it.", "Where the asymmetry is near 1, Vzz's sign and axis say little."]}, "run_times": {"this_property": ["r²SCAN single point with electric field gradients (48 atoms, 60 k-points): 36 s on 16 vCPUs (AMD EPYC).", "r²SCAN single point (48 atoms, 60 k-points): 52 s on 16 vCPUs (AMD EPYC).", "Together these used 23 vCPU-minutes."]}}